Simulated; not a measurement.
{"formula": "Na3MgCo2O6", "space_group": "C2", "property": "magnetocrystalline anisotropy and orbital moments", "method": {"name": "r²SCAN with spin–orbit coupling, by second variation with a local stand-in for r²SCAN's exchange–correlation kernel in the spins' response", "program": "dft", "known_error": "Our tests hardly cover such a crystal, and so don't give its error."}, "notes": ["These values belong to the calculated collinear order, which may well not be the real one, and another order would have others.", "Orbital moments are means over a site's atoms, within atomic spheres, in second variation, and positive where parallel to the atom's spin.", "The finest k-mesh has 1,536 points, with 132 empty bands and a smearing of 0.1 eV.", "The remaining notes are on the crystal's structure and ground state.", "The crystal's structure is within 0.1 Å of space group C2/m.", "In our tests on oxides, the gap in r²SCAN with a U missed measured ones by 0.5 eV on average, and was about as often too wide as too narrow.", "r²SCAN+U can choose the wrong magnetic order, or give one to a crystal that really has none.", "With a U, an order of the d orbitals can distort a crystal far more than it really does."], "caution": "Some of these results are doubtful; see the notes after them.", "structure": {"cell": {"a": 5.063, "b": 8.778, "c": 5.508, "beta": 107.92}, "sites": [["Na", "2a", 0, 0, 0], ["Na", "2a", 0, 0.3292, 0], ["Na", "2a", 0, 0.6665, 0], ["Mg", "2b", 0, 0.1651, 0.5], ["Co", "2b", 0, 0.4984, 0.5], ["Co", "2b", 0, 0.832, 0.5], ["O", "4c", 0.2144, 0.6625, 0.6951], ["O", "4c", 0.2367, 0.3419, 0.6944], ["O", "4c", 0.2448, 0.9908, 0.6942]], "relaxed_in": "r²SCAN+U (U = 2.3 eV on Co)", "starting_structure": "a guess, made by putting other elements into another crystal's structure, and relaxing or resizing it with learned potentials"}, "values": {"anisotropy_constant_MJ_per_m3": 0.38, "anisotropy_energy_meV_per_magnetic_atom": 0.28, "easy_axis": "[0.43 −0.05 1]", "hard_axis": "[1 0.27 −0.05]", "direction_is_clear_of_the_known_error": null, "orbital_moments_μB": {"spins along [0.43 −0.05 1]": {"Co2": 0.002, "Co1": 0.017}, "spins along [−0.70 1 0.22]": {"Co2": 0.009, "Co1": 0.06}}}, "ground_state": {"method": "r²SCAN+U", "program": "dft", "energy_above_hull_meV_per_atom": 0, "magnetic_order": "antiferromagnetic"}, "notes_on_the_results": {"notes": ["In the calculated order, spins are opposed in 2/3 of the Co1–Co1 pairs at 5.07 Å and in all at 5.51 Å. An element's sites are numbered as they come in the structure. The real crystal's pattern can be another.", "These values may be far off, even in sign, since it is an insulator whose Co has 3 of one spin's d orbitals, and 2 of the other's, over 80% full.", "Spin–orbit coupling is added to the collinear state by second variation. In r²SCAN the spin moments within atomic spheres are Co1 ±0.87 μB. This calculation leaves out the U, so its moments and gap differ from the ground state's. Without spin–orbit coupling, and on a rough k-mesh, the gap is about 0.4 eV.", "The easiest direction comes out as [0.43 −0.05 1]. Spins along [−0.70 1 0.22] cost 0.278 meV per magnetic atom more, and along [1 0.27 −0.05], the hardest, 0.526. The barrier between the first two is K = 0.383 MJ/m³. In our tests on insulators semilocal functionals have missed by as much as this K, so which direction is easiest is in some doubt.", "In meV per magnetic atom, the energy along [−0.70 1 0.22] less that along [0.43 −0.05 1] is made of +0.279 from spin–orbit coupling in second variation and −0.001 from the dipolar fields of every atom's moment, an anion's too (without a sample's shape). Half the change in each element's spin–orbit energy is Na +0.000, Mg +0.000, Co +0.236, O +0.029. That splits what two elements cause together equally between them, and would add up to the first part if second order were exact.", "The DFT code's own check of how the spins respond is poor here, so second variation may be far off a self-consistent result.", "The anisotropy is for 0 K, and includes the dipolar energy. We haven't tested the orbital moments against measurements. The anisotropy belongs to the distorted crystal, and can be quite different in space group C2/m, with which the relaxation began.", "The remaining notes are on the crystal's structure and ground state.", "The crystal's relaxation began in space group C2/m with 12 atoms in the primitive cell, and didn't keep that symmetry."]}, "run_times": {"this_property": ["r²SCAN single point with force-theorem magnetic anisotropy, 5 runs (24 atoms, spin-polarised): from 4.3 min (72 k-points) to 56 min (192 k-points, 1,536-point k-mesh for the non-self-consistent bands) on 16 vCPUs (Intel Xeon), summing to 1.7 h.", "r²SCAN single point with force-theorem magnetic anisotropy, stopped by an error, 3 runs (24 atoms, 72 k-points, spin-polarised): 8.8 to 13 min each on 16 vCPUs (Intel Xeon), summing to 31 min.", "r²SCAN single point with force-theorem magnetic anisotropy, stopped by an error, 2 runs (24 atoms, 192 k-points, spin-polarised): 11 min and 24 min (1,536-point k-mesh for the non-self-consistent bands) on 32 vCPUs (Intel Xeon).", "r²SCAN single point with force-theorem magnetic anisotropy, with its SCF unconverged, 4 runs (24 atoms, 192 k-points, spin-polarised): from 8.2 min to 22 min (both of those: 1,536-point k-mesh for the non-self-consistent bands) on 16 vCPUs (Intel Xeon), summing to 60 min.", "pymatgen, Ewald sums of magnetic dipoles: 1 s on 4 vCPUs (AMD EPYC).", "Together these used 70 vCPU-hours."]}}